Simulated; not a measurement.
{"formula": "WNi6Ga", "space_group": "P4/mmm", "property": "surface energy and work function", "of": {"face": "(1 0 1)", "terminations": ["2 Ni, with WNi at 0.80 Å beneath it as cut", "NiGa, with 2 Ni at 0.80 Å beneath it as cut"]}, "method": {"name": "r²SCAN on a slab", "program": "dft", "known_error": "In our r²SCAN tests, work functions were 0.2 eV too low on average and up to 0.7 (37 faces of 16 crystals), and five elements' mean surface energies within 21% of measurement; compounds' are untested."}, "notes": ["The slab has no spin, so any moment that Ni would take up at the face is left out.", "The surface stress is rough: in our test on one face of a metal, it went from 0.8 to 1.9 N/m with the mesh and the thickness.", "The slab's two sides differ, so its energy and stress are their means, and any pair of numbers is in the order of the terminations.", "The slab is bare and stoichiometric. A learned potential (PET-OMat) chose its cut and starting positions, from which r²SCAN relaxed it, with its middle held. A reconstruction may have been missed, and no other thickness was tried.", "The values leave out spin–orbit coupling."], "structure": {"cell": {"a": 3.569, "c": 7.118}, "sites": [["W", "1a", 0, 0, 0], ["Ni", "1c", 0.5, 0.5, 0], ["Ni", "1d", 0.5, 0.5, 0.5], ["Ni", "4i", 0, 0.5, 0.2485], ["Ga", "1b", 0, 0, 0.5]], "relaxed_in": "r²SCAN", "starting_structure": "a calculated one from the Open Quantum Materials Database", "slab": {"atoms": 32, "thickness_A": 12.8, "surface_cell": {"a": 3.57, "b": 7.96, "gamma": 90.0}}}, "values": {"mean_surface_energy_J_per_m2": 2.63, "work_function_eV": [4.78, 4.43], "mean_tensile_surface_stress_averaged_over_directions_N_per_m": 2.6, "outer_atoms_move_out_from_slab_middle_A": [{"Ni": -0.16}, {"Ni": -0.12, "Ga": -0.11}]}, "ground_state": {"method": "r²SCAN", "program": "dft", "energy_above_hull_meV_per_atom": 20, "magnetic_order": "none"}, "notes_on_the_results": {"notes": ["The cut breaks 35.2 Ni–Ni (2.51 to 2.53 Å), 21.1 Ni–Ga (2.52 to 2.53 Å) and 14.1 W–Ni (2.51 to 2.52 Å) bonds per nm², for the two new faces together.", "Another cut of this face gives 2.59 J/m²."]}, "run_times": {"this_property": ["The learned potential PET-OMat, first guess at the structure, which DFT may not use (8 atoms): 7 s on 4 vCPUs (AMD EPYC).", "The learned potential PET-OMat, screening and relaxations of candidate slabs, 3 runs (at most 112 atoms): from 20 s (1 face) to 2.5 min (13 faces) on 16 vCPUs (AMD EPYC), summing to 3.4 min.", "r²SCAN relaxation in a fixed cell, 4 runs (cell with vacuum, 4 steps): from 23 s (16 atoms, 121 k-points) to 3.7 min (64 atoms, 30 k-points) on 16 vCPUs (Intel Xeon), summing to 7.0 min.", "r²SCAN single point, 4 runs: from 24 s (8 atoms, 2,560 k-points) to 53 s (8 atoms, 2,352 k-points) on 4 vCPUs (AMD EPYC), summing to 2.6 min.", "r²SCAN single point, 4 runs: from 49 s (32 atoms, 112 k-points, cell with vacuum) to 1.9 min (64 atoms, 56 k-points, cell with vacuum) on 16 vCPUs, summing to 5.1 min.", "Together these used 4.3 vCPU-hours.", "These runs were for 4 cuts of its faces together."]}}